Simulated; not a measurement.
{"formula": "Sr2YbNbO6", "space_group": "P2_1/c", "property": "permittivity and refractive index", "units": {}, "notes": ["The starting structure is a measured one from the Crystallography Open Database, with 20 atoms in the primitive cell.", "Each ground state has the lowest of a few collinear magnetic orders, which needn't be the real crystal's.", "A method without structure_from relaxed the crystal itself. Its time sums all of its runs on this crystal, with any search of magnetic orders. A method with structure_from starts from that ground state, whose runs its time leaves out, and so does one with relaxed_again_from, which then relaxes the crystal by its own method. Runs on elements and free atoms, which many crystals share, are mostly left out too. Machines differ, so like runs' times can differ severalfold. K-points are counted before symmetry."], "calculated": {"hybrid functionals": [{"method": "B3LYP", "program": "dft", "structure_from": "B3LYP", "calculation": "the dielectric response", "magnetic_order_of_its_ground_state": "antiferromagnetic, undecided", "qualified_as": {"refractive index": "of the electrons alone, at long wavelengths", "birefringence": "of the electrons alone, at long wavelengths; in size"}, "values": {"static permittivity": 33.5, "electronic permittivity": 4.05, "refractive index": 2.01, "birefringence": 0.00773}, "details": {"static permittivity": "a mean over directions, with 30.8 along a, 33.4 across it in the plane of a and b, and 36.4 normal to that of the calculated P2_1/c cell", "electronic permittivity": "a mean over directions, with 4.07 along a, 4.05 across it in the plane of a and b, and 4.04 normal to that of the calculated P2_1/c cell", "refractive index": "a mean over directions, with 2.02 along a, 2.01 across it in the plane of a and b, and 2.01 normal to that of the calculated P2_1/c cell"}, "vCPU_hours": 308, "longest_run": "B3LYP DFPT Γ-point phonons with their ground state (40 atoms, 9 k-points, spin-polarised): 8.3 h on 32 vCPUs (Intel Xeon)"}, {"method": "HSE06", "program": "dft", "structure_from": "HSE06", "calculation": "the dielectric response", "magnetic_order_of_its_ground_state": "antiferromagnetic, undecided", "qualified_as": {"refractive index": "of the electrons alone, at long wavelengths", "birefringence": "of the electrons alone, at long wavelengths; in size"}, "values": {"static permittivity": 31.8, "electronic permittivity": 4.05, "refractive index": 2.01, "birefringence": 0.00843}, "details": {"static permittivity": "a mean over directions, with 29.4 along a, 31.8 across it in the plane of a and b, and 34.1 normal to that of the calculated P2_1/c cell", "electronic permittivity": "a mean over directions, with 4.06 along a, 4.05 across it in the plane of a and b, and 4.04 normal to that of the calculated P2_1/c cell", "refractive index": "a mean over directions, with 2.02 along a, 2.01 across it in the plane of a and b, and 2.01 normal to that of the calculated P2_1/c cell"}, "vCPU_hours": 365, "longest_run": "HSE06 DFPT Γ-point phonons with their ground state (40 atoms, 9 k-points, spin-polarised): 9.4 h on 32 vCPUs (Intel Xeon)"}, {"method": "HSE06+D3", "program": "dft", "structure_from": "HSE06+D3", "calculation": "the dielectric response", "magnetic_order_of_its_ground_state": "ferromagnetic, undecided", "qualified_as": {"refractive index": "of the electrons alone, at long wavelengths", "birefringence": "of the electrons alone, at long wavelengths; in size"}, "values": {"static permittivity": 27.6, "electronic permittivity": 4.07, "refractive index": 2.02, "birefringence": 0.00829}, "details": {"static permittivity": "a mean over directions, with 25.7 along a, 27.9 across it in the plane of a and b, and 29.3 normal to that of the calculated P2_1/c cell", "electronic permittivity": "a mean over directions, with 4.08 along a, 4.07 across it in the plane of a and b, and 4.05 normal to that of the calculated P2_1/c cell", "refractive index": "a mean over directions, with 2.02 along a, 2.02 across it in the plane of a and b, and 2.01 normal to that of the calculated P2_1/c cell"}, "vCPU_hours": 63, "longest_run": "HSE06+D3 DFPT Γ-point phonons with their ground state (20 atoms, 18 k-points, spin-polarised): 68 min on 32 vCPUs (Intel Xeon)"}, {"method": "PBE0", "program": "dft", "structure_from": "PBE0", "calculation": "the dielectric response", "magnetic_order_of_its_ground_state": "antiferromagnetic, undecided", "qualified_as": {"refractive index": "of the electrons alone, at long wavelengths", "birefringence": "of the electrons alone, at long wavelengths; in size"}, "values": {"static permittivity": 31.5, "electronic permittivity": 4.03, "refractive index": 2.01, "birefringence": 0.00821}, "details": {"static permittivity": "a mean over directions, with 29.2 along a, 31.6 across it in the plane of a and b, and 33.9 normal to that of the calculated P2_1/c cell", "electronic permittivity": "a mean over directions, with 4.04 along a, 4.03 across it in the plane of a and b, and 4.02 normal to that of the calculated P2_1/c cell", "refractive index": "a mean over directions, with 2.01 along a, 2.01 across it in the plane of a and b, and 2 normal to that of the calculated P2_1/c cell"}, "vCPU_hours": 191, "longest_run": "PBE0 DFPT Γ-point phonons with their ground state (40 atoms, 9 k-points, spin-polarised): 4.3 h on 32 vCPUs (AMD EPYC)"}]}, "without_a_value": [{"methods": ["the dielectric response, on r²SCAN", "the dielectric response, on r²SCANh", "the dielectric response, on r²SCAN+rVV10", "the dielectric response, on r²SCAN+D4"], "why": "It gave no result. The electrons did not reach self-consistency."}, {"methods": ["the dielectric response, on HSEsol"], "why": "Our set-up doesn't run it: It has no ground state to start from. The electrons did not reach self-consistency."}, {"methods": ["the dielectric response, on r²SCAN0"], "why": "Our set-up doesn't run it: A permittivity needs an insulator, and this crystal has no gap, or almost none. That goes by its ground state in r²SCAN0, whose gap is unsettled, and not by the real crystal."}, {"methods": ["the dielectric response, on LDA"], "why": "Our set-up doesn't run it: A permittivity needs an insulator, and this crystal has no gap, or almost none. That goes by its ground state in LDA, and not by the real crystal."}, {"methods": ["the dielectric response, on PBEsol"], "why": "Our set-up doesn't run it: A permittivity needs an insulator, and this crystal has no gap, or almost none. That goes by its ground state in PBEsol, and not by the real crystal."}, {"methods": ["the dielectric response, on RPBE"], "why": "Our set-up doesn't run it: A permittivity needs an insulator, and this crystal has no gap, or almost none. That goes by its ground state in RPBE, and not by the real crystal."}, {"methods": ["the dielectric response, on revPBE"], "why": "Our set-up doesn't run it: A permittivity needs an insulator, and this crystal has no gap, or almost none. That goes by its ground state in revPBE, and not by the real crystal."}, {"methods": ["the dielectric response, on BLYP"], "why": "Our set-up doesn't run it: A permittivity needs an insulator, and this crystal has no gap, or almost none. That goes by its ground state in BLYP, and not by the real crystal."}, {"methods": ["the dielectric response, on revPBE+D3"], "why": "Our set-up doesn't run it: A permittivity needs an insulator, and this crystal has no gap, or almost none. That goes by its ground state in revPBE+D3, and not by the real crystal."}, {"methods": ["the dielectric response, on r²SCAN+D3"], "why": "It gave no result. The electrons, or their response, did not reach self-consistency."}, {"methods": ["the dielectric response, on PBE"], "why": "Our set-up doesn't run it: A permittivity needs an insulator, and this crystal has no gap, or almost none. That goes by its ground state in PBE, and not by the real crystal."}, {"methods": ["the dielectric response, on PBE+D3"], "why": "Our set-up doesn't run it: A permittivity needs an insulator, and this crystal has no gap, or almost none. That goes by its ground state in PBE+D3, and not by the real crystal."}]}